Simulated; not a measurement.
{"step": "SiHCl2* → SiHCl* + Cl*", "face": "Ru(0001)", "about": "Part of a network of reactions for the thermal atomic layer deposition of Ru on itself. The slab was cut from the crystal at rev-vdW-DF2's lattice (a = 2.711, c = 4.276 Å), and is 6.4 Å thick, with its lowest 50% of atoms held. In rev-vdW-DF2's tests of this slab with Cl, CO and an adatom, a finer k-mesh than the energies' moved an energy of adsorption by up to 0.01 eV (0.5%), a wider cell (where the site was the same) by 0.01 eV (0.6%), and more held layers by 0.07 eV (3.3%), where the percentages are of those energies' mean size.", "method": "Plane-wave PAW DFT in our DFT code. rev-vdW-DF2 made the structures and vibrations, from starts that learned potentials proposed, and r²SCAN+rVV10, optB88-vdW and RPBE are single points on those structures. optB88-vdW is close kin to rev-vdW-DF2, so their agreement shows little, and RPBE has no dispersion, so it binds large fragments too weakly. A star marks what is adsorbed. Each fragment is alone in its cell on a clean face, where a film that grows is crowded and rough. Energies are electronic, with no zero-point energy unless they say so. The slab is Ru64, with its lowest 32 atoms held, in a cell of 1.02 nm² by 22.5 Å, with a dipole correction. Its k-mesh is 2×2 shifted for structures and 3×3 shifted for energies, which are extrapolated from a Gaussian smearing of 0.2 eV. Each energy had a search for lower electronic states. rev-vdW-DF2's also tested for a magnet, and the other methods have spin only where it found one. Wavenumbers are with the slab held still, so by the reduced mass the stretch of a bond to one of its atoms is too low, by up to about half where that atom is much the lighter. Reactants and products are each at their lowest found, and apart, from runs that aren't among those timed here. Atoms count as bonded within 1.22 times the sum of their covalent radii plus 0.1 Å, and hollows of different stacking aren't told apart.", "search": "The learned potential PET-MAD began 18 scans and 40 guesses with the bonds half made, and refined the lowest, which it also tried at 24 other places. Another learned potential climbed from 32 copies of the lowest tops. A second search began from a low pose of SiHCl2* that DFT had relaxed, and DFT also tried pulling that apart. DFT tried 2 of the lowest paths, and a lower one may exist. Moves between sites and conformers are taken to be faster than the step. One calculator jumped between all these structures, which is the likely cause of any warning on its trajectory's energy.", "known_errors": ["Against 15 barriers of small molecules on Ru, Rh, Ir and NiAl, derived from measurements (three are those of functionals that match molecular beams, one of them RPBE), the mean absolute error was 0.41 eV (46% of the mean size) in rev-vdW-DF2, 0.50 (55%) in r²SCAN+rVV10, 0.35 (39%) in optB88-vdW and 0.16 (18%) in RPBE. On average rev-vdW-DF2 put the 7 from the gas 0.56 eV (77%) too low, the 5 splittings on the surface 0.29 eV (31%) too low and the 3 recombinations 0.28 eV (22%) too high. In rev-vdW-DF2, 29 differences between them of over 0.2 eV (0.87 on average) were 58% off, and 86% had the right sign. So rev-vdW-DF2 missed our pass mark (0.2 eV and 25%, with differences under 50% off and 85% right in sign). RPBE met it. Trends between faces are barely tested. No measured case had a halogen, a precursor or a large ligand, or was on Mo or a silicide.", "A random 162 steps were searched again on PET-MAD alone, about three times as hard and from another seed. In rev-vdW-DF2 its top was over 0.1 eV lower (about 14% of a typical barrier) in 24, and that much higher in 11. Only 10 of the lower ones were converged saddles that lead to the products, and those were at most 0.5 eV lower.", "As a test of the program alone, VASP made r²SCAN+rVV10 single points on the same structures for 1099 steps of smaller fragments without spin. Its barriers differed from our DFT code's by a mean 0.004 eV (0.6% of their mean size), and by at most 0.03."], "outcome": "The top is a saddle that was converged on DFT's forces, with a negative curvature along its mode. DFT relaxations from its two sides gave the structures before and after it. Those could stop at 0.05 eV/Å, so either may be a shelf and no true minimum.", "top_above_the_reactants_eV": {"r²SCAN+rVV10": 0.61, "optB88-vdW": 0.53, "RPBE": 0.75}, "reaction_energy_eV": {"rev-vdW-DF2": -0.64, "r²SCAN+rVV10": -0.69, "optB88-vdW": -0.58, "RPBE": -0.53, "range": "0.16 eV, 26% of their mean size (0.11 eV without RPBE)", "signs": "agree"}, "rates": {"about": "By transition-state theory, at kT/h over the highest in free energy of the top and the two sides, with no tunnelling, diffusion or count of equivalent paths. Where two fragments meet, a constant is per site, and is to be multiplied by both coverages. The adsorbate's atoms vibrate harmonically on a rigid slab, with imaginary modes and those under 50 cm⁻¹ raised to that, which understates the entropy of what is loosely bound.", "°C": [200, 300, 400], "forward": {"rev-vdW-DF2_zero_point_change_to_the_top_eV": 0.03, "rev-vdW-DF2_prefactor_over_the_top_at_300_°C_per_s": "2.5e+12", "log10_rate_constant_per_s": {"rev-vdW-DF2": [6.0, 7.1, 7.9], "r²SCAN+rVV10": [5.5, 6.7, 7.6], "optB88-vdW": [6.4, 7.5, 8.2], "RPBE": [4.1, 5.5, 6.5], "range": [2.3, 2.0, 1.7], "range_without_RPBE": [0.9, 0.8, 0.6]}}, "backward": {"rev-vdW-DF2_zero_point_change_to_the_top_eV": 0.03, "rev-vdW-DF2_prefactor_over_the_top_at_300_°C_per_s": "3.7e+12", "log10_rate_constant_per_s": {"rev-vdW-DF2": [-0.6, 1.7, 3.3], "r²SCAN+rVV10": [-1.6, 0.9, 2.6], "optB88-vdW": [0.5, 2.6, 4.1], "RPBE": [-1.4, 1.0, 2.7], "range": [2.1, 1.7, 1.5], "range_without_RPBE": [2.1, 1.7, 1.5]}}}, "in_rev-vdW-DF2": {"apart": {"SiHCl2*": "Cl to 1 Ru; Si to 3 Ru; H to 1 Ru", "Cl*": "Cl to 3 Ru", "SiHCl*": "Si to 3 Ru; H to 1 Ru"}, "along_the_path": {"before": {"eV_against_the_top_on_the_structures_mesh": -0.09, "parting_Cl1–Si2_Å": 2.21, "bonded": "Cl to 1 Ru (×2); Si to 3 Ru"}, "top": {"eV_against_the_top_on_the_structures_mesh": 0.0, "parting_Cl1–Si2_Å": 2.37, "bonded": "Cl to 1 Ru (×2); Si to 3 Ru"}, "after": {"eV_against_the_top_on_the_structures_mesh": -0.65, "parting_Cl1–Si2_Å": 3.29, "bonded": "Cl to 3 Ru; Si to 3 Ru; Cl to 1 Ru"}}, "at_the_top": {"bonds_to_the_slab_Å": {"Cl1–Ru(s)": [2.45], "Si2–Ru(s)": [2.32, 2.6, 2.87], "Cl4–Ru(s)": [2.52]}, "own_bonds_Å": {"Cl1–Si2": 2.37, "Si2–H3": 1.49, "Si2–Cl4": 2.21}, "bader_charge_e": -0.12, "bader_charges_e": {"Cl1": -0.56, "Si2": 1.68, "H3": -0.6, "Cl4": -0.64}, "work_function_eV": {"clean": 5.3, "with_it": 5.08}, "d_band_centre_of_the_bonded_atoms_when_clean_eV": -1.46, "largest_move_of_a_slab_atom_Å": 0.09, "wavenumbers_cm-1": "81i 40 59 124 164 174 253 301 362 663 692 2114", "structure_Å": "Cl1 0.00 0.00 2.43; Si2 0.69 -2.23 2.02; H3 1.35 -2.28 3.36; Cl4 -1.27 -3.09 2.57; Ru(s) 0.16 -0.61 0.07; Ru(s) -1.23 -3.04 0.05; Ru(s) 1.55 -3.04 0.03"}}, "run_times": ["a search for a fragment's poses with the learned potential PET-MAD (68 atoms): 449 s on 16 vCPUs (AMD EPYC).", "a search for a step's saddles with the learned potential PET-MAD, 2 runs (68 atoms): 686 to 781 s each on 16 vCPUs (AMD EPYC, Intel Xeon).", "rev-vdW-DF2 search for a saddle and its ends in our DFT code, with the learned potential PET-MAD choosing the steps, 4 runs (68 atoms): 391 to 1,045 s each on 16 vCPUs (AMD EPYC, Intel Xeon).", "rev-vdW-DF2 relaxation of a slab in our DFT code (64 atoms): 29 s on 16 vCPUs (AMD EPYC).", "rev-vdW-DF2 single point on a slab in our DFT code, with a search for lower electronic states, 3 runs (64 to 68 atoms): 16 to 454 s each on 16 vCPUs (AMD EPYC, Intel Xeon).", "r²SCAN+rVV10 single point on a slab in our DFT code, with a search for lower electronic states, 2 runs (64 to 68 atoms): 130 to 224 s each on 16 vCPUs (AMD EPYC, Intel Xeon).", "optB88-vdW single point on a slab in our DFT code, with a search for lower electronic states, 2 runs (64 to 68 atoms): 32 to 161 s each on 16 vCPUs (AMD EPYC, Intel Xeon).", "RPBE single point on a slab in our DFT code, with a search for lower electronic states, 2 runs (64 to 68 atoms): 24 to 34 s each on 16 vCPUs (AMD EPYC).", "searches for saddles and their ends with a learned potential, and not DFT (68 atoms): 14 s on one shared H100.", "rev-vdW-DF2 force constants of an adsorbate by finite differences in our DFT code (68 atoms): 1,042 s on 16 vCPUs (Intel Xeon)."]}